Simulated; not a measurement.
{"formula": "Sn4As3", "space_group": "R-3m", "property": "relaxed structure and formation energy", "method": {"name": "r²SCAN+rVV10", "program": "dft", "known_error": "On compounds with a large volume per atom in our tests, it missed measured formation enthalpies by 0.06 eV per atom and volumes by 1.7% on average. Its competing phases and elements may have used one too. Put on one zero, their energies agreed within 0.13 meV per atom in nine of ten, but about one magnetic run in fifty ended in another state."}, "notes": ["A learned potential took the relaxation's first steps, and DFT finished it. No distortion of lower symmetry was looked for, except any that an order of spins or orbitals brings, so the crystal may be unstable against one.", "The values with spin–orbit coupling rest on a further run, with no atom moved. All the others leave it out.", "The hull is built from a list of measured and predicted phases of these elements, in the same method. Most of those were relaxed by a learned potential and then loosely by DFT, which in a few left the potential's cell as it was.", "The states at the Fermi level are averaged over about 0.1 eV.", "A label such as Sn1 counts that element's sites, in the structure's order.", "Our list of phases has no other structure of this formula, so none was compared."], "structure": {"cell": {"a": 4.092, "c": 36.103}, "sites": [["Sn", "6c", 0, 0, 0.1357], ["Sn", "6c", 0, 0, 0.289], ["As", "3a", 0, 0, 0], ["As", "6c", 0, 0, 0.4297]], "relaxed_in": "r²SCAN+rVV10", "before_relaxation": {"source": "a calculated one from the Materials Project", "space_group": "R-3m", "cell": {"a": 4.113, "c": 36.492}, "sites": [["Sn", "6c", 0, 0, 0.1352], ["Sn", "6c", 0, 0, 0.2891], ["As", "3a", 0, 0, 0], ["As", "6c", 0, 0, 0.43]]}}, "values": {"formation_energy_eV_per_atom": -0.087, "energy_above_hull_meV_per_atom": 0, "cohesive_energy_eV_per_atom": 3.38, "band_gap_eV": 0.0, "states_at_fermi_level_per_eV_per_atom": 0.26, "unenhanced_sommerfeld_coefficient_mJ_per_K2_per_mol_of_atoms": 0.6, "density_g_per_cm3": 6.66, "volume_Å3_per_atom": 24.93, "magnetic_order": "none", "formation_energy_with_spin_orbit_eV_per_atom": -0.081, "band_gap_with_spin_orbit_eV": 0.0, "states_at_fermi_level_with_spin_orbit_per_eV_per_atom": 0.26, "dimensions_of_bonding": 3, "is_polar": false, "nearest_neighbours_Å": {"Sn–As": 2.76}, "neighbours": {"Sn1": "3 As at 2.76 Å and 3 Sn at 3.25 Å", "Sn2": "6 As (3 at 2.85 and 3 at 3.02 Å) [SnAs₆ octahedron, angles 85 to 92°]", "As1": "6 Sn at 2.85 Å", "As2": "6 Sn (3 at 2.76 and 3 at 3.02 Å)"}, "lowest_mixture_of_other_formulas": [{"formula": "SnAs", "space_group": "I4mm", "share_of_atoms": 0.857, "formation_energy_eV_per_atom": -0.094, "structure_is_by_analogy": true}, {"formula": "Sn", "share_of_atoms": 0.143}], "energy_above_that_mixture_meV_per_atom": -7}, "measured": ["Measured at an unlisted temperature: a = 4.083 Å and c = 36.002 Å (Philosophical Magazine, Serie 7 20, 913, 1935; COD 1010003). Cells that old were often given in kX units, and so may be 0.2% too short. The relaxed volume is 0.7% larger. Only the cell is compared, since that entry's coordinates are uncertain.", "The measured superconducting critical temperature is 1.14 K, in a structure assigned to a non-centrosymmetric group, by heat capacity, on a single crystal (Marques et al., arXiv:1912.06625, 2019).", "The measured Sommerfeld coefficient is 6.66 mJ/K² per mole of formula units, in a structure assigned to a non-centrosymmetric group, from 0.37 to 2 K, by heat capacity, on a single crystal (Marques et al., arXiv:1912.06625, 2019).", "Measured: Sommerfeld coefficient 0.951 mJ/(K² mol of atoms) (in a structure assigned to a non-centrosymmetric group, from 0.37 to 2 K, by heat capacity, on a single crystal).", "Measured: band gap 0 eV (laitakarite type, a metal, no gap).", "Measured: volume 24.76 Å³/atom (diffraction)."], "notes_on_the_results": {"notes": ["Through its 3 As, Sn1 shares edges with 3 Sn, and corners with 9 Sn (Sn–As–Sn 96 to 172°). Through its 6 As, Sn2 shares edges with 12 Sn, and corners with 6 Sn (Sn–As–Sn 172 to 180°).", "The formation energy is relative to grey Sn and grey As.", "The relaxed crystal is itself among the listed phases, one from the Materials Project, and the Materials Project or the COD lists a sample in its space group.", "No moments survive from a start with parallel spins."]}, "run_times": {"relaxation_and_ground_state": ["The learned potential PET-MAD, first guess at the structure, which DFT may not use (7 atoms): 8 s on 4 vCPUs (AMD EPYC).", "r²SCAN+rVV10 single point, 3 runs (7 atoms): from 18 s (196 k-points, light settings) to 28 s (64 k-points, spin-polarised) on 4 vCPUs (Intel Xeon), summing to 72 s.", "r²SCAN+rVV10 relaxation, 2 runs (7 atoms): 9 s (675 k-points, 5 steps) and 38 s (256 k-points, 6 steps) on 16 vCPUs.", "r²SCAN+rVV10 single point with band energies (7 atoms, 338 k-points, bands at 140 k-points): 61 s on 16 vCPUs (Intel Xeon).", "r²SCAN+rVV10 single point with density of states (7 atoms, 98 k-points, 784-point k-mesh for the density of states): 28 s on 4 vCPUs (Intel Xeon).", "r²SCAN+rVV10+SOC single point with density of states (7 atoms, 98 k-points, 784-point k-mesh for the density of states): 23 s on 16 vCPUs (AMD EPYC).", "Together these used 42 vCPU-minutes."]}}